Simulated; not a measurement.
{"formula": "SrCuInS3", "space_group": "P2_1/m", "property": "point defect", "of": {"defect": "S vacancy", "site": ["S", "2e", 0.7754, 0.25, 0.4702]}, "method": {"name": "r²SCAN supercell at one k-point, searched from several starting structures in PBEsol, corrected for its size, and set against HSE06's band edges", "program": "VASP 6.6.1, with our DFT code for the band edges and the permittivity, our DFT code for the search for higher spins, and pydefect 0.10.1 for the correction", "known_error": "Seven anion vacancies' levels were 0.6 eV from measured ones on average; formation energies were 0.5 eV off for Schottky and Frenkel pairs, nearly all in halides, and a like calculation of neutral oxygen vacancies was 0.8 eV off."}, "notes": ["The remaining notes are on the crystal's structure and ground state.", "r²SCAN puts Cu's and Ag's filled d levels too high, so such a compound's gap is typically 0.6 to 1.1 eV too narrow, and can close."], "caution": "Some of these results are doubtful; see the notes after them.", "values": {"host_band_gap_eV": 1.67, "stable_charges": [2, 0], "further_charges_may_be_stable": true, "transition_levels": [{"charges": "+2/0", "above_valence_band_eV": 0.54, "below_conduction_band_eV": 1.13}], "formation_energy_with_fermi_level_at_valence_band_top_eV": {"+2": 0.63, "0": 1.71, "-1": 3.52, "-2": 5.57}, "formation_energy_with_fermi_level_in_mid_gap_eV": 1.71, "growth_for_these_energies": {"favours_the_defect": "most", "chemical_potentials_from_elements_at_0_K_eV": {"S": -1.0}, "in_equilibrium_with": ["the phases into which the crystal would decompose, in its place", "elemental Cu", "solid SrS from the Materials Project", "solid CuInS₂ from the Materials Project", "solid SrIn₂S₄ from the Materials Project"]}, "opposite_growth": {"chemical_potentials_from_elements_at_0_K_eV": {"S": -0.29}, "in_equilibrium_with": ["the phases into which the crystal would decompose, in its place", "solid SrS from the Materials Project", "solid CuInS₂ from the Materials Project", "solid SrIn₂S₄ from the Materials Project", "solid Cu₂InS₃ from Alexandria"], "adds_to_formation_energy_eV": 0.71}}, "structure": {"cell": {"a": 8.117, "b": 3.914, "c": 8.478, "beta": 104.28}, "sites": [["Sr", "2e", 0.1881, 0.25, 0.2435], ["Cu", "2e", 0.0696, 0.25, 0.5795], ["In", "2e", 0.667, 0.25, 0.1561], ["S", "2e", 0.1117, 0.25, 0.8631], ["S", "2e", 0.56, 0.25, 0.8422], ["S", "2e", 0.7754, 0.25, 0.4702]], "relaxed_in": "r²SCAN", "starting_structure": "a calculated one from the Open Quantum Materials Database"}, "ground_state": {"method": "r²SCAN", "program": "our DFT code", "energy_above_hull_meV_per_atom": 48, "magnetic_order": "none"}, "notes_on_the_results": {"notes": ["Charges from +2 to −2 were calculated, in a supercell of 48 atoms whose images lie 10.2 Å apart. There, at one mean-value k-point, away from Γ, VASP relaxed 13 defect structures with PBEsol, and then, with r²SCAN, the best at each charge that the defect held. A relaxation stops, often at its first step in the second functional, once it is predicted to gain under 4 meV more in the first or 8 meV in the second, and that gain is counted. One that runs out of steps may have up to 50 meV left. The size correction (after Kumagai and Oba) uses a static permittivity of 12 to 21 by axis. Of three sites it is on the one that is lowest at a charge of +2, by 0.08 and 0.11 eV in PBEsol. Its other charges were started only there, and on another site its levels may differ.", "Aligned by the mean electrostatic potential, HSE06's valence-band top lies 0.66 eV below r²SCAN's, and its conduction-band bottom 0.01 eV above r²SCAN's, whose gap is 1.00 eV with the supercell's settings. Unless it is said below, a deep level stays put while those edges move, so its depth changes by that edge's shift.", "The level (+2/0) takes more than one electron at once, but the energy at a charge of +1 isn't settled, so a negative U isn't shown. No negative state was found to be stable in the gap (though the crossing (0/−1) lies only 0.14 eV inside the conduction band).", "At a charge of +2, its 3 nearest Cu (at first 2.34 to 2.42 Å away) move about 0.25 Å outwards, and its nearest In (at first 2.59 Å away) moves about 0.3 Å outwards. At a charge of 0, its 3 nearest Cu (at first 2.34 to 2.42 Å away) move about 0.1 Å inwards, and its nearest In (at first 2.59 Å away) moves about 0.65 Å inwards.", "These energies put the crystal 48 meV per atom above its competing phases of other formulas, so it is taken as level with them, which narrows the chemical potentials' range or fixes them.", "Where a closed shell's last filled and first empty orbitals lay close in energy and were at least partly localised, our DFT code relaxed it in r²SCAN both without spin and as a triplet. For the charge of −2, where they lay 0.43 eV apart, the triplet was then relaxed in VASP too, and there it lies 0.06 eV lower than the closed shell once the spread carriers have moved with the band edges (0.05 eV lower before), and so takes its place. So the spin at −2 is unsure in r²SCAN. No state with opposed spins and no net moment was sought.", "Not every starting structure settled in the search for a distortion that traps an electron at a charge of +2, so a lower state at a charge of +1 may have been missed.", "This method gives each carrier all of its band edge's move from r²SCAN to HSE06, or none of it, though a carrier may really take a part. Carriers in a wide orbital are given all of it, which raises the calculated state by 0.7 eV at a charge of +1, and may be too much. So the energy at a charge of +1 turns on that, and isn't settled.", "These further numbers aren't settled. At a charge of +1 the search for a trapped electron found one that is bound by 0.99 eV, but its level reached the gap's other edge, where this method can't follow it. The distortion that traps the electron costs 0.68 eV, so that its light would peak at 0.00 eV.", "These numbers aren't settled, and are only for information. With the Fermi level at the valence-band top, the formation energy came out at 2.00 eV at a charge of +1.", "At a charge of −2, where it isn't stable, the last carriers may be the band's own, which only so small a cell holds near the defect. The level (+2/0) lies inside r²SCAN's own valence band, and would leave the gap if it moved with that edge to HSE06's."]}, "run_times": {"this_property": ["Our DFT code, r²SCAN single point (12 atoms, 36 k-points): 11 s on 4 vCPUs (Intel Xeon).", "Our DFT code, HSE06 single point with band energies (12 atoms, 70 k-points, bands at 1 k-point): 97 s on 16 vCPUs (AMD EPYC).", "Our DFT code, r²SCAN single point with band energies (12 atoms, 72 k-points, bands at 4 k-points): 20 s on 4 vCPUs (Intel Xeon).", "Our DFT code, r²SCAN DFPT Γ-point phonons, permittivity and Born charges with their ground state (12 atoms, 80 k-points, further k-points of its own for the field's response): 91 s on 16 vCPUs (Intel Xeon).", "pydefect, finite-size charge corrections, 20 runs: 2 to 4 s each on 4 vCPUs, summing to 55 s.", "Our DFT code, r²SCAN relaxation of a supercell's atoms, to compare its spins, 2 runs (47 atoms, 1 k-point): 2.3 min (7 steps) and 21 min (spin-polarised, 10 steps) on 4 vCPUs (Intel Xeon).", "Its runs, timed or not, include those on the perfect crystal, and any on an element, but not those behind its hull of competing phases."]}}